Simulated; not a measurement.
{"title": "Selective deposition: a molecule's loss from a full layer of BuSH [butanethiol] on wurtzite CoO(0001) with 5.7 bridging OH per nm² (a model of cobalt's native oxide), by H₂ [hydrogen]", "notation": "A star marks what is bound to the surface. Where an atom or a bond is called the face's, it may be the layer's.", "scope": "Only a few sorts of loss were searched, and “the by-product” is whatever leaves the layer. No other isomer of what leaves was searched.", "series": [{"series": "Selective deposition: a molecule's loss from a layer of BuSH [butanethiol] on each surface, by H₂ [hydrogen]", "what_changes": "the surface"}, {"series": "Selective deposition: a molecule's loss from a layer of each inhibitor on wurtzite CoO(0001) with 5.7 bridging OH per nm² (a model of cobalt's native oxide), by H₂ [hydrogen]", "what_changes": "the inhibitor"}, {"series": "Selective deposition: a molecule's loss from a layer of BuSH [butanethiol] on wurtzite CoO(0001) with 5.7 bridging OH per nm² (a model of cobalt's native oxide), by each co-reactant", "what_changes": "the co-reactant"}], "method": {"slab": "The slab was cut from the bulk crystal, with 3 bilayers, an OH across each pair of top Co, and H on half of its back's O, so that every Co is Co(II) with four bonds. The whole slab was relaxed, and its lowest bilayer then held. An anneal with a learned potential moved half of the OH to other pairs, which r²SCAN+rVV10 found lower. Its moments are opposed, in the lowest collinear order that a search found, and its lattice is kept hexagonal. It carries a layer of C₄H₉S from BuSH, held by S–Co bonds, in place of some of the face's OH (BuSH + OH* → C₄H₉S* + H₂O), with 8 in the cell, or 5.7 per nm². Learned potentials proposed that packing, and it's full by our own criterion. For each sort of loss up to three molecules were tried, from the half that the potential finds better held (or the nearest pairs, for a disulfide), and the easiest is given. A weaker one may go sooner, and the last ones later. For this record DFT relaxed all but the 40 held atoms of the slab's 216 (Co₄₈C₃₂H₈₀S₈O₄₈), in a periodic cell of 12.74 by 12.74 Å at 120° (1.40 nm²) that is 30 Å high.", "dft": "Plane-wave PAW DFT in our DFT code, with a cutoff of 540 eV (around which the plane waves fade out), the Γ point alone, Gaussian smearing of 0.01 eV and a dipole correction. Each gas is one molecule in a box, at the same cutoff. Structures were converged on r²SCAN+rVV10's own forces, to 0.03 eV/Å unless a doubt says otherwise, by our optimiser, in which a learned potential only chooses the next point. Each energy is then a single point with a search for lower electronic states, magnetic ones included. That search keeps the slab's magnetic order. The values in HSE06-D3(BJ), optB88-vdW and rev-vdW-DF2 are such single points on r²SCAN+rVV10's structures, and not those methods' own minima or saddles. ωB97M-V was run only where r²SCAN+rVV10 gives the slab a gap of over 1.2 eV in all the states concerned.", "search_for_poses": "The bound state is the lowest unreacted one that the searches for reactions met, so only places near the reacting sites were tried.", "search_for_reactions": "The sorts of reaction were chosen by rule, from the molecule's groups and the face's sites. Each was searched with the potential PET-MAD (PET-MAD-S 1.6, learned from r²SCAN without spin), with D3(BJ) added, from many docked starts at a few sites of each kind, by climbing from half-made bonds and by driving them. DFT followed the likeliest paths of the likeliest sorts, going by their tops and by how firmly their products are held. A product is its own path's, where one was joined, and a lower one may lie at another site. A saddle has a negative curvature in DFT, and was followed down on both sides unless its outcome says otherwise. No barrier was searched for between the gas, the bound state and a path's own start. A lower path, or another reaction altogether, may exist.", "warnings": "The optimiser's points go through the program's interface for dynamics, which can warn of a trajectory's energy whenever the search jumps to an unrelated structure. A real change of electronic state at a given structure shows against its single point, and is then listed as a doubt.", "states": "All of these are r²SCAN+rVV10's, unless a key names another method. An atom's number is its place in the cell, and a bonded neighbour is any atom within about 1.3 times the sum of the covalent radii, which at a saddle can be a mere contact. An imaginary wavenumber is from DFT's curvature along a direction that the optimiser's model gave, so its size is a lower limit. Atoms' moments are Hirshfeld's. A slab's gap and edges are those of the whole thin slab at its k-points, surface states and underside included, so they aren't the material's own. The dipole is the whole cell's, and is positive where its positive end is on top. Lists of vibrations hold the other atoms still, and so can give a smaller imaginary one. Positions are those of the molecule and the atoms that hold it, with the vacuum along +z."}, "known_errors": ["This method's transition states missed our check against measurements: r²SCAN+rVV10 put 18 of 19, mostly of small molecules on silicon and metals, lower against the gas than experiments do, and was off by 0.38 eV on average (76% of their mean size, or 3.7 decades in a rate at 250 °C), and rev-vdW-DF2 by 0.30 eV (59%). A second check judged r²SCAN+rVV10's mean errors by pass marks that we fixed beforehand. Its measurements are mostly of small molecules, and its desorptions mostly of weakly bound ones, near 200 K. The 55 free-energy barriers to desorption from metals were 22% off, mostly too high, which passes, but is no better than guessing one value for all (rev-vdW-DF2 was 30% off, mostly too low, and misses). Without Au and Ag r²SCAN+rVV10's error is 32%, which would miss. The 31 on bare oxides and graphite were 18% off, which passes (rev-vdW-DF2 was 29% off, and misses). The 20 prefactors of desorption were 1.5 decades off, mostly too high, which only just passes, but is no better than guessing one value for all. The 16 free-energy barriers to a first reaction on metals were 26% off, mostly too low, which misses (rev-vdW-DF2 was 26% off, mostly too low, and misses). The 14 free-energy barriers to a layer's decomposition on metals were 51% off, mostly too high, which misses, and is no better than guessing one value for all (rev-vdW-DF2 was 50% off, and misses). The worst was four times too high, in a perfect layer that left its fragments no free site, and 3 more layers gave no value. The 10 chances that a precursor reacts at a collision were 4.2 decades off, too high in 8, which misses, and is no better than guessing one value for all (rev-vdW-DF2 was 4.0 decades off, too high in 8, and misses). About half of those references are our estimates from the dose that saturates a face, whereas the calculation is for its best site. The 12 chances that H₂ or CH₄ reacts at a collision with a metal were 1.6 decades off, too high in 12, which passes (rev-vdW-DF2 was 1.0 decades off, too high in 10, and passes). The 43 full layers' densities were 27% off, which misses. On metals the outcome was right for 42 of 43 molecules that react on heating, and 18 of 27 that leave whole, which misses. Another 5 of its slowest cases hadn't ended. No rate was checked for a precursor of Mo, Ru or Hf, on a native oxide, or for any precursor on a layer.", "Four cases with cobalt's spin, three of them on its oxide, were repeated in VASP as r²SCAN+rVV10 single points. Of their 14 energies, 12 agree within 0.03 eV (by 1% of their mean size, on average). The other two are 0.4 and 1.1 eV higher in VASP (32% and 24%), which kept another spin in the first, and probably another electronic state in the second. Two repeats on the metal didn't finish.", "Outside the rates, energies are electronic ones, extrapolated to no smearing, with no zero-point, thermal or entropy terms and no spin–orbit coupling. They hold for this slab and coverage, and the slab's size wasn't varied for this case.", "The layer is one small, perfect patch, and its neighbours' rearranging adds noise to every energy. A molecule beside a gap, a step or an earlier loss may go much sooner. One that has made further bonds to the face or to its neighbours, which this layer leaves out, may go much later.", "These are calculated steps on ideal slabs, and no forecast of whether or where a film grows, even where the methods agree. A rule that we built on such steps called 22 of 50 published cases of selective deposition rightly (44%), where always saying “no selectivity” gets 25.", "On the cobalt oxide, rev-vdW-DF2 and optB88-vdW nearly close the slab's gap (to 0.1 and 0.2 eV, against 0.9 in r²SCAN+rVV10 and 2.6 in HSE06-D3(BJ)), so their values there deserve less trust. For two layers' loss by heat they put the products 0.4 to 1.1 eV (18 to 36%) below r²SCAN+rVV10's, where HSE06-D3(BJ) put them 0.3 eV above."], "doubts": ["A real native oxide is disordered, has the metal beneath it, and is closer to Co(OH)₂ and rock-salt CoO, whose Co has six bonds. Wurtzite stands in for those because a rock-salt slab had several orbital states within about 0.1 eV, between which repeated runs differed. No Hubbard U is applied to Co."], "reactions": [{"sort": "the group's replacement by the co-reactant", "equation": "C₄H₉S* + H₂ → BuSH + H*", "outcome": "DFT joined no sound path from the reactants to the product. A proposed top converged to a saddle, which wasn't followed down.", "doubts": ["Some of these results are doubtful; see the notes after them."], "reference": "Its energies count from another form of the surface, 0.10 eV below the prepared one in r²SCAN+rVV10.", "values": [{"quantity": "energy of the highest saddle, from the reactants apart", "eV": {"r²SCAN+rVV10": 1.17, "HSE06-D3(BJ)": 1.3, "optB88-vdW": 1.04, "rev-vdW-DF2": 1.0}, "agreement": "The slab's 4 methods with dispersion agree on the sign, and span 0.30 eV, or 26% of r²SCAN+rVV10's value."}, {"quantity": "reaction energy with the by-product in the gas, from the reactants apart", "eV": {"r²SCAN+rVV10": 1.83, "HSE06-D3(BJ)": 1.91, "optB88-vdW": 1.81, "rev-vdW-DF2": 1.5}, "agreement": "The slab's 4 methods with dispersion agree on the sign, and span 0.41 eV, or 22% of r²SCAN+rVV10's value."}], "notes": ["The search met a form of the surface 0.10 eV below the one that it began from, and energies count from the lower. A state that doesn't share that form may be too high by about as much."], "states": [{"state": "the saddle", "lengths_Å": {"H218–S151": 1.35, "H217–Co83": 1.69, "H217–H218": 3.79, "S151–Co83": 3.05, "S151–Co94": 2.36}, "imaginary_wavenumber_per_cm": 306, "bonded_neighbours_Å": {"Co83": "H217 1.69, O68 1.95, O79 2.01, O67 2.02", "Co94": "O74 1.91, O79 1.92, O78 1.94, S151 2.36", "S151": "H218 1.35, C150 1.82, Co94 2.36", "H217": "Co83 1.69, Co84 1.76", "H218": "S151 1.35"}, "bader_charges_e": {"Co83": 1.14, "Co94": 1.22, "S151": -0.13, "H217": -0.43, "H218": 0.02}, "moments_muB": {"cell": 0.0, "Co93": 2.5, "Co92": 2.49, "Co51": 2.49, "Co27": -2.49}, "gap_eV": {"r²SCAN+rVV10": 0.91, "HSE06-D3(BJ)": 2.74}, "dipole_e_Å": -0.24}, {"state": "the surface after the step", "is": "a minimum", "lengths_Å": {"H217–Co84": 1.71}, "bonded_neighbours_Å": {"Co84": "H217 1.71, O68 1.93, O80 1.97, O65 1.98", "Co85": "O65 1.93, O69 1.95, O70 1.97", "H217": "Co84 1.71"}, "bader_charges_e": {"Co84": 1.13, "Co85": 1.24, "H217": -0.46}, "moments_muB": {"cell": 0.0, "Co93": 2.51, "Co85": -2.5, "Co28": 2.49, "Co27": -2.49}, "gap_eV": {"r²SCAN+rVV10": 0.95, "HSE06-D3(BJ)": 2.63}, "band_edges_from_the_vacuum_eV": {"r²SCAN+rVV10": {"highest_filled": -4.01, "lowest_empty": -3.06}, "HSE06-D3(BJ)": {"highest_filled": -5.06, "lowest_empty": -2.43}}, "dipole_e_Å": -0.58}], "vibrations_at_its_top": {"method": "r²SCAN+rVV10, harmonic, with imaginary wavenumbers written as negative", "note": "The whole molecule that moves in these is another of the layer's. Of the one that reacts, only the atoms at or beside its changing bonds move.", "moving_atoms": "C4H12S2", "zero_point_energy_less_the_reactants_eV": 0.13}, "positions_Å": {"the surface after the step": "O67 -1.67 6.26 12.31; O68 -3.18 8.86 12.19; O74 -6.19 3.76 12.10; O78 -3.13 3.55 12.31; O79 -5.06 6.49 12.15; Co83 -3.37 7.07 12.93; Co84 -4.51 10.16 12.72; Co94 -4.66 4.69 12.81; C150 -5.12 6.05 15.83; S151 -3.71 5.57 14.74; H217 -3.31 10.75 13.79"}, "notes_on_the_results": {"doubts": ["Its saddle is DFT's version of a proposed path's top, and wasn't joined to the reactants and the product, so a higher one may lie on the way.", "As the surface before the step was relaxed, Co83–S151 formed, so it may differ from its description."]}}], "rates": {"about": "Rates are by transition-state theory, from each named method's energies on r²SCAN+rVV10's structures, with a value for each temperature. The spread is the range of the methods' logarithms. rev-vdW-DF2 and optB88-vdW are close kin, so their agreement shows little. Gases are ideal, with their translation, rigid rotation, symmetry number and spin. Calculated vibrations are r²SCAN+rVV10's harmonic ones, of the whole molecule and of the surface's light atoms that it engages. A small imaginary one counts as real, and any under 50 cm⁻¹ is raised to that. Every site is taken to cover 0.2 nm², to match the calculated one, to ignore its neighbours and to trap each molecule that strikes it while it's empty. Desorption follows from that by detailed balance. “At once” marks a constant over kT/h, about 10¹³ s⁻¹, where this theory fails and no spread is given. A reaction's rate is how fast an unreacted site is converted for good, if that were its only reaction. A layer's group that leaves as a molecule counts as lost only once it's in the gas. The rate includes the wait for a molecule, so it can't exceed the collisions, and methods that all reach that limit may still differ on the barrier. Tunnelling, other conformers and a weakly bound molecule's free gliding are left out, so the spread isn't the whole error. These are single steps on an ideal face, and not rates of growth.", "celsius": [150, 250, 350, 450], "gas_pressure_Pa": 10, "log10_collisions_with_a_site_per_second": [5.3, 5.2, 5.2, 5.1], "reactions": [{"equation": "C₄H₉S* + H₂ → BuSH + H*", "vibrations": "calculated", "log10_chance_that_a_colliding_molecule_reacts_before_it_leaves": {"r²SCAN+rVV10": [-18.4, -14.8, -12.8, -11.3], "rev-vdW-DF2": [-15.6, -13.1, -11.4, -10.2], "optB88-vdW": [-18.1, -14.1, -11.8, -10.5], "HSE06-D3(BJ)": [-19.5, -16.0, -13.8, -12.2], "spread": [3.9, 2.9, 2.4, 2.0]}, "log10_rate_per_site_per_second": {"r²SCAN+rVV10": [-13.2, -9.6, -7.6, -6.2], "rev-vdW-DF2": [-10.3, -7.9, -6.2, -5.0], "optB88-vdW": [-12.9, -8.9, -6.7, -5.3], "HSE06-D3(BJ)": [-14.3, -10.7, -8.6, -7.1], "spread": [4.0, 2.8, 2.4, 2.1]}}]}, "notes_on_the_results": {"doubts": ["No bound state of the whole molecule was found."]}, "run_times": ["r²SCAN+rVV10 relaxation in our DFT code, with the learned potential PET-MAD, given Zn for Co, choosing the steps, 6 runs (203 to 218 atoms): 378 to 993 s each on 16 vCPUs (AMD EPYC, Intel Xeon).", "r²SCAN+rVV10 single point in our DFT code, with a search for lower electronic states, 8 runs (203 to 218 atoms): 234 to 581 s each on 16 vCPUs (AMD EPYC, Intel Xeon).", "r²SCAN+rVV10 relaxation of a molecule in our DFT code, with the learned potential PET-MAD choosing the steps, 2 runs (2 to 15 atoms): 13 to 62 s each on 8 vCPUs (AMD EPYC, Intel Xeon).", "r²SCAN+rVV10 single point of a molecule in our DFT code, with a search for lower electronic states, 2 runs (2 to 15 atoms): 18 to 127 s each on 8 vCPUs (AMD EPYC, Intel Xeon).", "search for the step's paths with the learned potential PET-MAD and D3(BJ) (218 atoms): 8,359 s on 32 vCPUs (Intel Xeon).", "r²SCAN+rVV10 search for saddles and their ends in our DFT code, with the learned potential PET-MAD, given Zn for Co, choosing the steps (218 atoms): 38,827 s on 16 vCPUs (AMD EPYC).", "search for the lowest product with the learned potential PET-MAD and D3(BJ) (218 atoms): 882 s on 32 vCPUs (AMD EPYC).", "r²SCAN+rVV10 search near a path's top in our DFT code, with the learned potential PET-MAD, given Zn for Co, choosing the steps, 2 runs (218 atoms): 1,819 to 2,834 s each on 16 vCPUs (Intel Xeon).", "rev-vdW-DF2 single point in our DFT code, with a search for lower electronic states, 3 runs (203 to 218 atoms): 136 to 603 s each on 16 vCPUs (AMD EPYC, Intel Xeon).", "optB88-vdW single point in our DFT code, with a search for lower electronic states, 3 runs (203 to 218 atoms): 230 to 487 s each on 16 vCPUs (AMD EPYC, Intel Xeon).", "HSE06-D3(BJ) single point in our DFT code, with a search for lower electronic states, 3 runs (203 to 218 atoms): 1,776 to 4,811 s each on 16 vCPUs (AMD EPYC, Intel Xeon).", "anneals by molecular dynamics, and relaxations with a learned potential, and not DFT (203 atoms): 66 s on one shared H100.", "rev-vdW-DF2 single point of a molecule in our DFT code, with a search for lower electronic states, 2 runs (2 to 15 atoms): 10 to 32 s each on 8 vCPUs (AMD EPYC).", "optB88-vdW single point of a molecule in our DFT code, with a search for lower electronic states, 2 runs (2 to 15 atoms): 10 to 34 s each on 8 vCPUs (AMD EPYC).", "HSE06-D3(BJ) single point of a molecule in our DFT code, with a search for lower electronic states, 2 runs (2 to 15 atoms): 9 to 37 s each on 8 vCPUs (AMD EPYC).", "r²SCAN+rVV10 force constants by finite differences in our DFT code, 6 runs (203 to 218 atoms): 1,015 to 3,144 s each on 16 vCPUs (AMD EPYC, Intel Xeon).", "r²SCAN+rVV10 force constants by finite differences in our DFT code, 2 runs (2 to 15 atoms): 25 to 564 s each on 8 vCPUs (AMD EPYC)."]}